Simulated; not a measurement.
{"formula": "GdMnON", "space_group": "P4/nmm", "property": "relaxed structure and formation energy", "method": {"name": "r²SCAN", "program": "dft", "known_error": "On magnetic metals in our tests, it missed measured formation enthalpies by 0.08 eV per atom and volumes by 2% on average. Its competing phases and elements may have used any of our builds. Put on one zero, their energies agreed within 0.13 meV per atom in nine of ten, but about one magnetic run in fifty ended in another state."}, "notes": ["A learned potential took the relaxation's first steps, and DFT finished it. No distortion of lower symmetry was looked for, except any that an order of spins or orbitals brings, so the crystal may be unstable against one.", "The hull is built from a list of measured and predicted phases of these elements, in the same method. Most of those were relaxed by a learned potential and then loosely by DFT, which in a few left the potential's cell as it was.", "In our tests the cohesive energies of 22 transition metals missed by 0.4 eV per atom on average, and a compound carries its elements' errors in proportion.", "The states at the Fermi level are averaged over about 0.1 eV.", "Our list of phases has no other structure of this formula, so none was compared.", "r²SCAN can give a metal moments that are too large, or that the real one lacks, and can choose the wrong order."], "caution": "Some of these results are doubtful; see the notes after them.", "values": {"formation_energy_eV_per_atom": -1.959, "energy_above_hull_meV_per_atom": 132, "cohesive_energy_eV_per_atom": 5.68, "band_gap_eV": 0.0, "states_at_fermi_level_per_eV_per_atom": 0.11, "unenhanced_sommerfeld_coefficient_mJ_per_K2_per_mol_of_atoms": 0.26, "density_g_per_cm3": 6.78, "volume_Å3_per_atom": 14.83, "magnetic_order": "antiferromagnetic", "kind_of_order_is_decided_in_this_method": false, "net_moment_μB_per_formula_unit": 0.0, "dimensions_of_bonding": 3, "is_polar": false, "nearest_neighbours_Å": {"Mn–N": 1.98, "Gd–O": 2.26}, "neighbours": {"Gd": "4 O at 2.26 Å, 1 N at 2.42 Å and 4 Mn at 3.37 Å [distorted GdO₄N square pyramid]", "Mn": "4 N at 1.98 Å, 4 Mn at 2.77 Å and 4 Gd at 3.37 Å", "O": "4 Gd at 2.26 Å", "N": "4 Mn at 1.98 Å and 1 Gd at 2.42 Å"}, "shortest_distances_of_other_pairs_Å": {"Gd–Gd": 3.57}, "lowest_mixture_of_other_formulas": [{"formula": "Gd2O3", "space_group": "Ia-3", "share_of_atoms": 0.417, "formation_energy_eV_per_atom": -3.722, "structure_is_from": "the Materials Project"}, {"formula": "Mn3N2", "space_group": "I4/mmm", "share_of_atoms": 0.417, "formation_energy_eV_per_atom": -0.585, "structure_is_from": "the Materials Project"}, {"formula": "GdN", "space_group": "Fm-3m", "share_of_atoms": 0.167, "formation_energy_eV_per_atom": -1.779, "structure_is_from": "the Materials Project"}], "energy_above_that_mixture_meV_per_atom": 132}, "structure": {"origin_choice": 2, "cell": {"a": 3.912, "c": 7.756}, "sites": [["Gd", "2c", 0.25, 0.25, 0.3542], ["Mn", "2a", 0.75, 0.25, 0], ["O", "2b", 0.75, 0.25, 0.5], ["N", "2c", 0.25, 0.25, 1.0423]], "relaxed_in": "r²SCAN", "before_relaxation": {"source": "a calculated one from the Open Quantum Materials Database", "space_group": "P4/nmm", "origin_choice": 2, "cell": {"a": 3.836, "c": 7.771}, "sites": [["Gd", "2c", 0.25, 0.25, 0.3515], ["Mn", "2a", 0.75, 0.25, 0], ["O", "2b", 0.75, 0.25, 0.5], ["N", "2c", 0.25, 0.25, 0.8635]]}}, "notes_on_the_results": {"notes": ["The crystal's relaxation moved far from the starting structure.", "Through its 4 O and 1 N, Gd shares edges with 4 Gd, and corners with 4 Gd (Gd–O–Gd 120°) and 4 Mn. Through its 4 N, Mn shares edges with 4 Mn, and corners with 4 Gd and 4 Mn (Mn–N–Mn 161°).", "The formation energy is relative to ferromagnetic hcp Gd, antiferromagnetic δ-Mn (lower in r²SCAN than its usual form), O₂ molecules and N₂ molecules.", "The magnetic order is undecided, since the lowest states are too close to rank with confidence.", "In its magnetic order, a distortion shifts atoms by up to 0.02 Å, which is averaged out in the structure that is given.", "It has no gap, as the valence and conduction bands overlap, by at least 0.40 eV.", "Its bands, in r²SCAN, touch or overlap only slightly, and that functional can close a real gap."]}, "run_times": {"relaxation_and_ground_state": ["The learned potential PET-OMat, first guess at the structure, which DFT may not use (8 atoms): 8 s on 4 vCPUs (Intel Xeon).", "r²SCAN single point, 18 runs (spin-polarised): from 7 s (8 atoms, 72 k-points) to 37 s (8 atoms, 800 k-points) on 4 vCPUs (Intel Xeon), summing to 5.5 min.", "r²SCAN single point, 11 runs (spin-polarised): from 9 s (16 atoms, 150 k-points, light settings) to 34 s (16 atoms, 400 k-points) on 16 vCPUs (Intel Xeon), summing to 3.2 min.", "r²SCAN relaxation, 5 runs (spin-polarised): from 21 s (8 atoms, 300 k-points, 6 steps) to 46 s (16 atoms, 150 k-points, 7 steps) on 16 vCPUs (Intel Xeon), summing to 2.4 min.", "r²SCAN single point with band energies, 4 runs (8 atoms, 800 k-points, spin-polarised): from 18 s (bands at 10 k-points) to 82 s (bands at 1,001 k-points) on 16 vCPUs (Intel Xeon), summing to 3.7 min.", "Together these used 2.9 vCPU-hours."]}}